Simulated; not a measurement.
{"formula": "LiAgTcCl6", "space_group": "P-31c", "property": "band gap", "method": {"name": "HSE06, without phonons or spin–orbit coupling", "program": "dft", "known_error": "In our one test on a magnet of a 4d or 5d metal HSE06's gap was about 2 eV wider than the measured one, and in 44 magnetic insulators of 3d metals it missed by 0.7 eV on average."}, "notes": ["Whether the gap is direct is judged in the zone of the magnetic cell, which is twice as large as the crystal's primitive cell and folds its bands.", "Excitations within a partly filled d shell can absorb light far below this gap.", "The remaining notes are on the crystal's structure and ground state.", "r²SCAN can choose the wrong magnetic order, or give one to a crystal that really has none."], "values": {"band_gap_eV": 2.58, "gap_type": "indirect", "least_direct_gap_eV": 2.65}, "structure": {"cell": {"a": 6.296, "c": 11.722}, "sites": [["Li", "2c", "1/3", "2/3", 0.25], ["Ag", "2b", 0, 0, 0], ["Tc", "2d", "2/3", "1/3", 0.25], ["Cl", "12i", 0.0196, 0.3655, 0.6336]], "relaxed_in": "r²SCAN", "starting_structure": "a calculated one from the Alexandria database"}, "ground_state": {"method": "r²SCAN", "program": "dft", "energy_above_hull_meV_per_atom": 2, "band_gap_eV": 1.52, "magnetic_order": "antiferromagnetic"}, "run_times": {"this_property": ["HSE06 single point with band energies (36 atoms, 8 k-points, bands at 4 k-points, spin-polarised): 99 s on 32 vCPUs (Intel Xeon)."]}}